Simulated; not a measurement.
{"formula": "Cs2RbGdF6", "space_group": "P2_1/c", "property": "band gap", "method": {"name": "HSE06, without phonons or spin–orbit coupling", "program": "dft", "known_error": "In our tests on 19 halides to which it gave over 6 eV, HSE06 was 2 eV narrower than the measured gap on average."}, "notes": ["HSE06 with spin–orbit coupling isn't set up here for magnets.", "Coordinates of k are in the reciprocal axes of the conventional cell.", "The remaining notes are on the crystal's structure and ground state.", "r²SCAN can choose the wrong magnetic order, or give one to a crystal that really has none."], "caution": "The crystal's structure or ground state is in some doubt; see the notes after the results.", "values": {"band_gap_eV": 8.12, "gap_type": "direct", "valence_top_at": "Γ", "conduction_bottom_at": "Γ", "least_direct_gap_eV": 8.12, "band_gap_with_spin_orbit_eV": null}, "structure": {"cell": {"a": 6.833, "b": 6.906, "c": 11.824, "beta": 125.2}, "sites": [["Cs", "4e", 0.2583, 0.0336, 0.7495], ["Rb", "2a", 0, 0, 0], ["Gd", "2d", 0.5, 0, 0.5], ["F", "4e", 0.2009, 0.0282, 0.2777], ["F", "4e", 0.2791, 0.6895, 0.0365], ["F", "4e", 0.3605, 0.2433, 0.0461]], "relaxed_in": "r²SCAN", "starting_structure": "a guess, made by putting other elements into another crystal's structure, and relaxing or resizing it with learned potentials"}, "ground_state": {"method": "r²SCAN", "program": "dft", "energy_above_hull_meV_per_atom": 0, "band_gap_eV": 6.31, "magnetic_order": "ferromagnetic", "kind_of_order_is_decided_in_this_method": false}, "notes_on_the_results": {"notes": ["Both edges belong to the majority spin.", "The valence bands are as high at the zone-boundary point k = (0.5, 0.5, −0.5), to within 0.01 eV.", "The remaining notes are on the crystal's structure and ground state.", "Learned potentials relaxed some other structures of this formula and put them higher, and DFT didn't calculate them, so one may still be lower.", "The magnetic order is undecided, since the lowest states are too close to rank with confidence."]}, "run_times": {"this_property": ["HSE06 single point with band energies (20 atoms, 12 k-points, bands at 7 k-points, spin-polarised): 42 s on 16 vCPUs (Intel Xeon)."]}}